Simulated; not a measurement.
{"formula": "SrSeO3", "space_group": "P2_1/c", "property": "Bader charges", "method": {"name": "r²SCAN, with Bader's analysis of the density", "program": "our DFT code", "known_error": "In our tests on over 100 crystals, our DFT code's and VASP's mean charges of an element differed by 0.01 e in the median, and by about 0.3 e at most, in perchlorates, where our DFT code's match a calculation with all the electrons."}, "notes": ["A Bader charge is not an oxidation state: in a salt it's usually smaller, and in an alloy it also counts how the atoms share the space.", "Our own script averages the atoms' charges, and gives any maximum of the density on a bond between two like atoms of a non-metal or metalloid to those atoms.", "The remaining notes are on the crystal's structure and ground state.", "The gap in r²SCAN is typically 20 to 30% too narrow, by our tests."], "structure": {"cell": {"a": 6.674, "b": 7.106, "c": 8.47, "beta": 127.18}, "sites": [["Sr", "4e", 0.1515, 0.136, 0.3747], ["Se", "4e", 0.3524, 0.665, 0.5994], ["O", "4e", 0.0964, 0.6873, 0.984], ["O", "4e", 0.2206, 0.0195, 0.9421], ["O", "4e", 0.3869, 0.5929, 0.8055]], "relaxed_in": "r²SCAN", "starting_structure": "a calculated one from the Alexandria database"}, "values": {"mean_charges_e": {"Sr": 1.68, "Se": 2.02, "O": -1.23}, "mean_basin_volumes_Å3": {"Sr": 16.9, "Se": 15.4, "O": 15.9}}, "ground_state": {"method": "r²SCAN", "program": "our DFT code", "energy_above_hull_meV_per_atom": 5, "magnetic_order": "none"}, "notes_on_the_results": {"notes": ["The remaining notes are on the crystal's structure and ground state.", "The crystal lies 5 meV per atom above another structure of this formula, a measured one (COD 2213989) in space group P2_1/m."]}, "run_times": {"this_property": ["Our DFT code, r²SCAN single point with Bader charges (20 atoms, 126 k-points): 21 s on 16 vCPUs (Intel Xeon)."]}}